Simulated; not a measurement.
{"formula": "Sc5HfZr2", "space_group": "Pbam", "property": "orbital make-up of the electronic states", "method": {"name": "r²SCAN, with Löwdin's projections of the states", "program": "our DFT code", "known_error": "In our tests on 61 crystals, our DFT code and VASP agreed within 0.05 eV on a centre and 1 point on a share nine times in ten, but another choice of orbitals often changes a share by 10 to 60% of itself, and typically moves a centre by 0.1 eV, or by 0.3 for an early metal's d and 0.7 for a metal's p."}, "notes": ["Our DFT code projects the states on free atoms' orbitals, made orthogonal by Löwdin's method, and our own script averages over energy, so counts and shares are approximate.", "A shell's centre is the mean energy of the middle 80% of its filled states, over all its element's atoms, and its marks are the means around their 10% and 90% points. Its count includes its share of the bonds, so a formally empty shell has one too.", "Energies are from the Fermi level, and states are counted down to −17 eV. A shell may have gaps between its marks, so its centre is a mean and needn't be a level. Weight in a distant band can pull a mark far out, and the centre too.", "Densities of states are of both spins, and are converged to about 5%, except beside narrow peaks and in dips. Those at the Fermi level are averaged over about 0.1 eV, so beside a steep edge they take in its tail.", "The rest of the states lies in shells that aren't named, such as most elements' outer s, or in no orbital, as between the atoms. Most metals' empty p shells aren't projected on, so their neighbours' counts and shares take in part of that weight.", "The d shell of Sc is wide enough to take in part of the neighbours' states, so its weight in the filled states and at the Fermi level can be too high.", "These states are calculated without spin–orbit coupling, which would split Hf 5d."], "values": {"filled_shells": {"Sc 3d": {"electrons_per_atom": 1.8, "centre_eV": -0.97, "lower_mark_eV": -2.2, "upper_mark_eV": -0.2}, "Hf 5d": {"electrons_per_atom": 3.2, "centre_eV": -1.15, "lower_mark_eV": -2.3, "upper_mark_eV": -0.3}, "Zr 4d": {"electrons_per_atom": 3.3, "centre_eV": -1.02, "lower_mark_eV": -2.3, "upper_mark_eV": -0.2}}, "states_at_the_fermi_level_per_eV_per_atom": 1.34, "mean_states_per_eV_per_atom_in_ranges_from_the_fermi_level": {"−1.5 to 0 eV": 1.27, "−0.3 to 0 eV": 1.48, "0 to 0.3 eV": 1.31, "0 to 1.5 eV": 1.41}, "shares_at_the_fermi_level_percent": {"Sc 3d": 45, "Zr 4d": 29, "Hf 5d": 7, "the rest": 20}, "states_at_the_fermi_level_per_eV_per_atom_of_its_element": {"Sc 3d": 0.96, "Hf 5d": 0.72, "Zr 4d": 1.55}}, "structure": {"cell": {"a": 6.476, "b": 12.963, "c": 4.548}, "sites": [["Sc", "2a", 0, 0, 0], ["Sc", "4g", 0.003, 0.2538, 0], ["Sc", "4h", 0.2476, 0.3779, 0.5], ["Hf", "2c", 0, 0.5, 0], ["Zr", "4h", 0.238, 0.619, 0.5]], "relaxed_in": "r²SCAN", "starting_structure": "a calculated one from the Alexandria database"}, "ground_state": {"method": "r²SCAN", "program": "our DFT code", "energy_above_hull_meV_per_atom": 85, "magnetic_order": "none"}, "notes_on_the_results": {"notes": ["Within 1.5 eV of the Fermi level the density of states, per eV and atom and averaged over about 0.1 eV, is highest (1.74) at +0.90 eV. Within 1.5 eV of the Fermi level it is lowest (0.81) at the lower end of that range."]}, "run_times": {"this_property": ["Our DFT code, r²SCAN single point with density of states (16 atoms, 144 k-points, 750-point k-mesh for the density of states): 43 s on 16 vCPUs (AMD EPYC)."]}}